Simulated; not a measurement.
{"reaction": "SeH(OiPr) → Se + iPrOH", "what": "Reductive elimination of H–OiPr from hydrido(isopropoxo)selenium, in the gas", "ligands": {"OiPr": "isopropoxo"}, "about": "Each species is calculated as one uncharged molecule in vacuum, in its lowest form found, whatever its form in a real solid, liquid or vapour. Molecules are chosen to fill series, and some have never been made.", "series": ["Reductive elimination of H–OiPr from MH(OiPr), in the gas", "Reductive elimination of H–X from SeHX, in the gas"], "method": {"program": "The DFT code, in Gaussian basis sets, with all electrons and scalar relativity (X2C).", "structures": "Shapes, conformers and spins were searched with the learned potential OrbMol-v2. The lowest few of each spin were then relaxed in PBE0-D3(BJ), which also gave the harmonic vibrations. That used x2c-TZVPPall on C and H, and the energies' basis on other atoms.", "energies": "Single points on those structures, each with a search for lower electronic states, in x2c-TZVPPall (quadruple zeta from K on) with added diffuse functions, and with no counterpoise correction. Open shells are unrestricted, and so is a singlet where that lowers it. Each species has the spin that is lowest in ωB97M-V, which is the main method. ωB97M(2) is a double hybrid.", "CCSD(T)": "On restricted Hartree–Fock orbitals, in x2c-TZVPPall, plus MP2's change on going to x2c-QZVPPall with added diffuse functions. Hf to Hg instead have cc-pwCVTZ-PP and cc-pwCVQZ-PP, with core potentials. The valence is correlated, with any shells just under it, and the rest is frozen. It isn't extrapolated to a complete basis.", "thermal_terms": "An ideal gas at 1 bar, of rigid rotors with PBE0-D3(BJ)'s unscaled harmonic vibrations. The entropy of modes under about 100 cm⁻¹ is damped by Grimme's formula. Only one conformer counts, so entropies and free energies of floppy molecules are rough. All the methods share these terms, and the spin–orbit shift.", "charges_and_bond_orders": "Intrinsic charges and spin populations come from the DFT code's own form of intrinsic atomic orbitals, and bond orders are Wiberg–Mayer indices in similar orbitals.", "spin_orbit_coupling": "Only degenerate radicals' first-order lowering is counted, from their PBE0 orbitals, or for a free atom from the DFT code's built-in PBE atom."}, "check_against_measurements": "This reaction counts as unchecked, as the check had too few cases like it. On 16 measured enthalpies of reductive elimination (of H2, CH4, SiH4 or a halogen, mostly from groups 13 and 14), ωB97M-V is off by a mean of 11 kJ/mol (3.7%), and passes the marks that were set beforehand.", "check_of_the_search": "Of 139 random reactions that were searched again, with 2.5 times the effort and other random starts, 0 of 263 species and 2 of 32 saddles came out over 4 kJ/mol lower. The largest fall in a barrier was 41 kJ/mol (13%). The reaction enthalpies moved by a mean of 0.1 kJ/mol (0.04%). That leaves out 1 whose repeat hadn't ended.", "products_less_reactants": {"enthalpy_at_298_K_kJ_per_mol": {"ωB97M-V": 89.8, "PBE0-D3(BJ)": 98.8, "r²SCAN-D4": 104.0, "ωB97M(2)": 100.1, "CCSD(T)": 89.9}, "agreement": "The 5 values agree on its sign. They span 14 kJ/mol, or 16% of ωB97M-V's.", "its_parts_kJ_per_mol": {"ωB97M-V electronic energy": 93.7, "spin–orbit shift": -12.1, "PBE0-D3(BJ) zero-point energy": 6.2, "heating to 298 K": 2.0}, "PBE0-D3(BJ)_entropy_at_298_K_J_per_mol_K": 127, "ωB97M-V_Gibbs_energy_at_1_bar_kJ_per_mol": {"298 K": 52, "500 K": 26, "700 K": 0}, "D3(BJ)_dispersion's_part_of_PBE0's_value_kJ_per_mol": 7.8}, "barrier": {"path": "One step, in the reactant's spin, in which a hydrogen moves from the centre to the ligand, which leaves. No other mechanism was searched, and one may be faster. No saddle in the product's spin was searched, nor the crossing to it, so the real rate may be higher or lower by powers of ten.", "search": "It's the lowest found in 24 tries with the learned potential OrbMol-v2, refined in PBE0-D3(BJ). Only the potential's own saddle, which lies close by, was followed downhill to both sides.", "check_against_measurements": "This reaction counts as unchecked, as the check had too few cases like it. A check on 9 measured activation energies (of β-hydride elimination from alkyls of B, Al and Ga, and of the decay of SiH4, Si2H6 and GeH4) missed its marks, as only 5 gave a saddle in PBE0. With ωB97M-V added for such saddles, 9 of the same cases give one, and ωB97M-V is off by a mean of 10 kJ/mol (6.3%), and most on Si2H6, whose saddle lies under its products. Its changes between like molecules are 83% off, and too few are clear for a verdict.", "notes": ["The saddle is a singlet, and leads to products of that spin or to their complex. Reaching the triplet product needs a change of spin, and a saddle in that spin may lie lower."], "from_the_separate_reactants_to_the_saddle_without_tunnelling": {"enthalpy_at_298_K_kJ_per_mol": {"ωB97M-V": 165.7, "PBE0-D3(BJ)": 160.3, "r²SCAN-D4": 152.9, "ωB97M(2)": 162.3, "CCSD(T)": 158.7}, "agreement": "The 5 values agree on its sign. They span 13 kJ/mol, or 8% of ωB97M-V's.", "its_parts_kJ_per_mol": {"ωB97M-V electronic energy": 172.3, "spin–orbit shift": 0.0, "PBE0-D3(BJ) zero-point energy": -5.9, "heating to 298 K": -0.6}, "PBE0-D3(BJ)_entropy_at_298_K_J_per_mol_K": -3, "ωB97M-V_Gibbs_energy_at_1_bar_kJ_per_mol": {"298 K": 167, "500 K": 167, "700 K": 168}, "D3(BJ)_dispersion's_part_of_PBE0's_value_kJ_per_mol": -0.1}, "saddle_in_PBE0-D3(BJ)": {"imaginary_wavenumber_cm⁻¹": 1516, "breaking": [{"bond": "Se–H", "length_Å": 1.589, "order": 0.6}, {"bond": "Se–O", "length_Å": 1.977, "order": 0.85}], "forming": [{"bond": "O–H", "length_Å": 1.307, "order": 0.31}], "moving_hydrogen's_intrinsic_charge_e": 0.28, "centre's_intrinsic_charge_e": -0.07, "atoms_Å": "Se 0.000 0.000 0.000; H -1.117 1.067 0.369; C -1.845 -0.101 -2.790; C -2.071 0.960 -1.743; C -3.473 1.529 -1.754; O -1.890 0.386 -0.435; H -1.926 0.329 -3.789; H -0.846 -0.530 -2.688; H -2.584 -0.899 -2.693; H -1.335 1.762 -1.864; H -3.597 2.280 -0.973; H -3.672 2.000 -2.719; H -4.208 0.738 -1.598"}}, "rates": {"method": "Transition-state theory for this one path, with no tunnelling or recrossing. It's capped where the step or its reverse would outrun the collisions of hard spheres 5 Å across. No saddle in the product's spin was searched, nor the crossing to it, so the real rate may be higher or lower by powers of ten. It's the forward rate alone, in the high-pressure limit, so a small molecule at a reactor's pressure can be far slower, and a surface far faster. The rates aren't checked against measurements, and an error of 10 kJ/mol changes one 8-fold at 300 °C. The methods share their entropies, whose error can be tenfold too, and isn't in the spread.", "200 °C": {"log10_of_the_rate_per_s": {"ωB97M-V": -5.5, "PBE0-D3(BJ)": -4.9, "r²SCAN-D4": -4.1, "ωB97M(2)": -5.1, "CCSD(T)": -4.7}, "spread_across_methods_in_powers_of_ten": 1.4, "in_ωB97M-V": {"set_by": "the saddle", "ΔH_kJ_per_mol": 165, "log10_of_the_prefactor_of_exp(−ΔH/RT)_per_s": 12.7}}, "300 °C": {"log10_of_the_rate_per_s": {"ωB97M-V": -2.2, "PBE0-D3(BJ)": -1.7, "r²SCAN-D4": -1.0, "ωB97M(2)": -1.9, "CCSD(T)": -1.6}, "spread_across_methods_in_powers_of_ten": 1.2, "in_ωB97M-V": {"set_by": "the saddle", "ΔH_kJ_per_mol": 164, "log10_of_the_prefactor_of_exp(−ΔH/RT)_per_s": 12.8}}, "400 °C": {"log10_of_the_rate_per_s": {"ωB97M-V": 0.1, "PBE0-D3(BJ)": 0.5, "r²SCAN-D4": 1.1, "ωB97M(2)": 0.4, "CCSD(T)": 0.6}, "spread_across_methods_in_powers_of_ten": 1.0, "in_ωB97M-V": {"set_by": "the saddle", "ΔH_kJ_per_mol": 164, "log10_of_the_prefactor_of_exp(−ΔH/RT)_per_s": 12.8}}}, "species": [{"species": "SeH(OiPr)", "name": "hydrido(isopropoxo)selenium", "formula": "C3H8OSe", "spin": "singlet", "starts_relaxed": {"by the learned potential": 32, "by DFT, until clearly higher": 3}, "in_PBE0-D3(BJ)": {"bonds_to_the_centre": [{"ligand": "H", "count": 1, "distances_Å": {"Se–H": 1.477}, "bond_order": 0.96, "relaxed_force_constant_N_per_m": 324, "ligand's_intrinsic_charge_e": 0.05}, {"ligand": "OiPr", "count": 1, "distances_Å": {"Se–O": 1.79}, "bond_order": 0.89, "relaxed_force_constant_N_per_m": 348, "ligand's_intrinsic_charge_e": -0.32}], "angles_degrees": {"H–Se–O": [98]}, "centre's_charge_e": {"intrinsic": 0.27, "Bader": 0.58}, "dipole_moment_D": 1.5, "highest_filled_level_eV": -6.7, "orbital_gap_eV": 5.65, "zero_point_energy_kJ_per_mol": 277.7, "entropy_at_298_K_J_per_mol_K": 354, "strongest_harmonic_infrared_bands_[cm⁻¹,km/mol]": [[963, 47], [1144, 68], [1401, 47], [2359, 30], [3133, 54]], "atoms_Å": "Se 0.000 0.000 0.000; H 0.312 1.369 0.458; C -2.947 0.618 -2.648; C -1.545 0.820 -2.118; C -1.100 2.263 -2.190; O -1.581 0.355 -0.761; H -3.240 -0.429 -2.573; H -3.002 0.923 -3.694; H -3.658 1.218 -2.076; H -0.844 0.193 -2.682; H -0.088 2.382 -1.798; H -1.777 2.897 -1.614; H -1.097 2.609 -3.225"}}, {"species": "Se", "name": "selenium atom", "formula": "Se", "spin": "triplet", "⟨S²⟩_in_ωB97M-V": 2.003, "spins_tried": ["singlet", "triplet"], "electronic_energies_of_other_low_spins_over_this_one_kJ_per_mol": {"broken-symmetry singlet (a mixture of spins, with ⟨S²⟩ = 1.01 in ωB97M-V)": {"ωB97M-V": 37.3, "PBE0-D3(BJ)": 37.9, "r²SCAN-D4": 34.9, "ωB97M(2)": 42.4}}, "in_PBE0-D3(BJ)": {"centre's_intrinsic_spin_population": 2.0, "dipole_moment_D": 0.0, "highest_filled_level_eV": -6.86, "orbital_gap_eV": 2.66, "zero_point_energy_kJ_per_mol": 0.0, "entropy_at_298_K_J_per_mol_K": 177, "atoms_Å": "Se 0.000 0.000 0.000"}}, {"species": "iPrOH", "name": "isopropanol", "formula": "C3H8O", "smiles": "CC(C)O", "spin": "singlet"}], "run_times": ["search over shapes, conformers and spins, with the learned potential OrbMol-v2, 2 runs (12 to 13 atoms): 25 to 34 s each on 4 vCPUs (AMD EPYC).", "PBE0-D3(BJ) relaxations and vibrations, in the DFT code, 3 runs (1 to 13 atoms): 21 to 191 s each on 4 vCPUs (AMD EPYC).", "single points in four functionals, with PBE0's charges and bond orders, in the DFT code, 5 runs (1 to 13 atoms): 11 to 242 s each on 4 vCPUs (AMD EPYC).", "CCSD(T) in a triple-zeta basis, and MP2 in a quadruple-zeta one, in the DFT code, 2 runs (13 atoms): 66 to 69 s each on 16 vCPUs (AMD EPYC).", "CCSD(T) in a triple-zeta basis, and MP2 in a quadruple-zeta one, in the DFT code (1 atoms): 7 s on 4 vCPUs (AMD EPYC).", "CCSD(T) in a triple-zeta basis, and MP2 in a quadruple-zeta one, in the DFT code (12 atoms): 17 s on 8 vCPUs (AMD EPYC).", "search for the saddle point, with the learned potential OrbMol-v2 (13 atoms): 119 s on 4 vCPUs (Intel Xeon).", "PBE0-D3(BJ) saddle search and vibrations, in the DFT code (13 atoms): 128 s on 4 vCPUs (AMD EPYC)."]}